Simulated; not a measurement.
{"formula": "Ag2CdGeSe4", "space_group": "I-42m", "property": "surface energy and band edges", "of": {"face": "(0 0 1)", "termination": "half a plane of Ag, with 2 Se at 1.59 Å beneath it as cut"}, "method": {"name": "r²SCAN+rVV10 on a slab, with HSE06 for the band edges that are marked so", "program": "dft", "known_error": "In our tests on ten faces, ionisation energies were on average 0.4 eV off in HSE06 and 0.8 in r²SCAN, and up to 1.1 and 1.7 too low (MgO), and seven faces' affinities 0.3 and 0.4 eV off on average, and up to 0.9 and 1.2; the surface energy is untested."}, "notes": ["The cut leaves half of one plane on each side, and a face that ends in a whole plane can have very different values.", "The cut breaks 11.7 Ag–Se (2.62 Å) bonds per nm², for the two new faces together.", "The slab is bare and stoichiometric. A learned potential (PET-OMat) chose its cut and starting positions, from which r²SCAN+rVV10 relaxed it, with its middle held. A reconstruction may have been missed.", "The remaining notes are on the crystal's structure and ground state.", "r²SCAN+rVV10 puts Cu's and Ag's filled d levels too high, so such a compound's gap is typically 0.6 to 1.1 eV too narrow, and can close."], "caution": "Some of these results are doubtful; see the notes after them.", "structure": {"cell": {"a": 5.856, "c": 12.126}, "sites": [["Ag", "4d", 0, 0.5, 0.25], ["Cd", "2a", 0, 0, 0], ["Ge", "2b", 0, 0, 0.5], ["Se", "8i", 0.2286, 0.2286, 0.3812]], "relaxed_in": "r²SCAN+rVV10", "starting_structure": "a calculated one, made by putting other elements into a structure from the Materials Project or the Crystallography Open Database and relaxing it with the learned potential PET-OMat", "slab": {"atoms": 32, "thickness_A": 24.3, "surface_cell": {"a": 5.86, "b": 5.86, "gamma": 90.0}}}, "values": {"surface_energy_J_per_m2": 0.34, "ionisation_energy_eV": 5.11, "electron_affinity_eV": 4.83, "ionisation_energy_hse06_eV": 5.41, "electron_affinity_hse06_eV": 4.53, "gap_at_face_eV": 0.28, "tensile_surface_stress_averaged_over_directions_N_per_m": 0.2, "outer_atoms_move_out_from_slab_middle_A": {"Ag": -1.29}}, "ground_state": {"method": "r²SCAN+rVV10", "program": "dft", "energy_above_hull_meV_per_atom": 21, "magnetic_order": "none"}, "notes_on_the_results": {"notes": ["Relaxing moves Ag atoms by up to 1.3 Å, so the values are of a face that has rearranged, and may no longer end as it was cut."]}, "run_times": {"this_property": ["The learned potential PET-OMat, first guess at the structure, which DFT may not use (8 atoms): 14 s on 4 vCPUs (AMD EPYC).", "The learned potential PET-OMat, screening and relaxations of candidate slabs, 3 runs (at most 128 atoms): from 89 s (1 face) to 5.5 min (13 faces) on 16 vCPUs (Intel Xeon), summing to 9.0 min.", "r²SCAN+rVV10 relaxation in a fixed cell, 7 runs (cell with vacuum): from 35 s (24 atoms, 16 k-points, 4 steps) to 2.5 min (48 atoms, 6 k-points, 8 steps) on 16 vCPUs (AMD EPYC), summing to 12 min.", "r²SCAN+rVV10 single point, 17 runs: from 19 s (32 atoms, 6 k-points, cell with vacuum) to 8.8 min (96 atoms, 25 k-points, cell with vacuum) on 16 vCPUs (AMD EPYC), summing to 35 min.", "r²SCAN+rVV10 single point, 4 runs: from 32 s (8 atoms, 150 k-points) to 92 s (16 atoms, 105 k-points) on 4 vCPUs (AMD EPYC), summing to 3.6 min.", "r²SCAN+rVV10 single point with band energies, 3 runs (cell with vacuum): from 64 s (32 atoms, 25 k-points, bands at 28 k-points) to 4.3 min (64 atoms, 12 k-points, bands at 17 k-points) on 16 vCPUs (AMD EPYC), summing to 8.1 min.", "r²SCAN+rVV10 single point with band energies, 2 runs (8 atoms, bands at 1 k-point): 17 s (75 k-points) and 21 s (5×5×5 k-mesh) on 4 vCPUs (AMD EPYC).", "HSE06 single point with band energies, 2 runs (8 atoms, 75 k-points): 48 s (bands at 3 k-points) and 49 s (bands at 2 k-points) on 16 vCPUs (AMD EPYC).", "HSE06 single point, 3 runs: from 39 s (8 atoms, 75 k-points) to 26 min (32 atoms, 6 k-points, cell with vacuum) on 16 vCPUs (AMD EPYC), summing to 34 min.", "Together these used 27 vCPU-hours.", "These runs were for 5 cuts of its faces together."]}}